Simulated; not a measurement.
{"material": "amorphous Sn₆₆Hf₁₈In₁₆ oxide", "nominal_atomic_percent": {"Hf": 6.16, "In": 5.48, "O": 65.75, "Sn": 22.6}, "how_its_cells_were_made": "The learned potential PET-MAD-S 1.6 cooled 6 melts of about 101 atoms (starting temperature 3400 to 3800 K) at 76 to 250 K/ps, with its pressure corrected to DFT's, to 45% of their starting temperature, and then to 300 K in a few ps. VASP, in r²SCAN+rVV10 without spin, then relaxed each glass's atoms and volume at 0 K. Springs kept the hot anions from pairing. So fast a quench leaves more disorder than a real glass has, and the composition may really crystallise or unmix.", "cell": "Number 4 of 6. One cell's values scatter about the glass's.", "atoms_in_the_cell": {"Hf": 6, "In": 6, "O": 65, "Sn": 22}, "structure": {"method": "A learned potential's quench, last relaxed in r²SCAN+rVV10 by our DFT code.", "cubic_cell_side_angstrom": 10.784, "positions_angstrom": {"Hf": [[3.64, 0.18, 2.84], [6.68, 2.24, 3.66], [8.43, 7.81, 3.64], [2.28, 2.95, 1.41], [9.54, 4.3, 4.87], [6.24, 9.09, 5.8]], "In": [[7.38, 0.06, 8.66], [7.27, 6.09, 6.95], [6.35, 7.46, 10.13], [9.93, 5.11, 1.74], [9.46, 7.92, 9.8], [7.7, 10.16, 1.09]], "O": [[4.19, 6.46, 3.68], [10.11, 4.56, 8.66], [7.81, 9.13, 10.01], [1.22, 2.96, 7.79], [1.44, 10.31, 1.71], [2.58, 9.91, 10.1], [9.27, 5.94, 3.48], [3.72, 1.1, 1.06], [0.63, 3.16, 4.88], [4.46, 9.12, 4.44], [3.59, 3.41, 7.24], [2.27, 5.69, 7.54], [10.0, 0.57, 3.46], [2.73, 0.95, 5.83], [3.27, 8.46, 7.43], [5.16, 5.59, 6.38], [7.22, 4.28, 8.26], [7.88, 9.95, 6.82], [0.53, 2.18, 2.06], [7.02, 8.32, 1.94], [6.36, 0.46, 10.45], [6.52, 7.39, 4.4], [3.51, 4.58, 1.81], [5.32, 0.83, 3.5], [4.78, 6.89, 1.02], [0.03, 7.38, 8.1], [7.56, 9.66, 4.26], [2.05, 4.46, 10.21], [4.84, 8.91, 9.96], [3.67, 1.12, 8.63], [6.92, 5.38, 0.28], [9.64, 8.46, 2.06], [8.86, 3.23, 3.3], [2.93, 4.6, 4.64], [4.35, 3.19, 10.43], [8.76, 7.13, 5.8], [0.23, 5.44, 5.83], [1.11, 9.09, 6.51], [9.13, 3.58, 0.56], [10.06, 8.89, 4.57], [7.71, 1.52, 5.28], [8.72, 1.63, 8.45], [5.41, 2.83, 5.35], [1.94, 10.14, 4.05], [9.5, 3.09, 6.52], [2.27, 7.25, 9.59], [0.3, 8.98, 10.24], [6.19, 1.63, 7.74], [5.94, 4.03, 3.05], [0.56, 0.15, 8.65], [7.59, 4.45, 5.56], [10.13, 6.16, 10.73], [9.55, 0.47, 0.44], [1.61, 1.95, 10.49], [7.57, 1.17, 2.14], [1.06, 4.64, 2.29], [2.67, 1.96, 3.22], [10.68, 0.65, 5.94], [5.97, 7.78, 7.32], [1.98, 7.5, 1.76], [8.0, 6.65, 8.97], [1.28, 7.31, 4.19], [4.9, 10.41, 6.52], [4.89, 6.02, 9.37], [4.18, 9.28, 1.79]], "Sn": [[10.52, 1.7, 7.64], [0.72, 0.14, 10.74], [4.96, 4.73, 4.62], [8.46, 4.74, 9.77], [5.25, 7.92, 2.87], [2.83, 2.94, 9.1], [10.78, 7.44, 5.93], [7.56, 2.81, 6.94], [2.36, 5.91, 3.06], [0.68, 8.84, 2.85], [8.99, 10.71, 5.15], [2.99, 9.71, 5.8], [4.95, 4.9, 0.41], [4.42, 0.16, 10.22], [3.25, 8.16, 0.32], [0.98, 1.33, 4.17], [4.09, 6.66, 7.7], [9.39, 1.93, 1.83], [1.83, 4.15, 6.23], [4.46, 1.62, 6.71], [0.87, 5.7, 9.21], [1.46, 8.94, 8.53]]}}, "density": {"method": "The volume that VASP's r²SCAN+rVV10 gave after the learned potential's quench.", "known_error": "It was 4% from the measured density (root mean square) in 45 oxide glasses and dense films.", "g_per_cm3": 7.17}, "thermal_conductivity": {"method": "Calculated by the harmonic theory of Allen and Feldman, in r²SCAN+rVV10 without spin, by our plane-wave PAW DFT code. That relaxed the cell's atoms again at its volume, to 0.003 eV/Å, and found its force constants by perturbation theory, at 500 eV and Γ. They were interpolated to 4×4×4 wavevectors, with the long-ranged forces of the Born charges. A mode's diffusivity sums its couplings to the others by the heat flux, and we gave that sum's delta function a Gaussian's standard deviation of 1.1 meV, which is four spacings of the lower half of the modes. The modes have Bose–Einstein statistics, and the structure is frozen at every temperature. Anharmonicity, the long free paths of sound waves, any electrons' heat and a film's interfaces are left out.", "known_error": "It usually reads low, and it failed its check on films. For about 55 bulk oxide glasses at room temperature, it gave a median 0.8 of the measured value, and 0.65 to 1.1 for eight in ten. About a quarter of those were measured as diffusivities, which we multiplied by our own heat capacities. For 19 oxide and nitride films the median was 0.8 too, but that range was 0.5 to 1.6, and it predicted the changes between one laboratory's films no better than assuming none. In–Zn and In–Ga–Zn oxides read 0.45 to 0.75, and no oxide of Hf or Zr could be checked. Other temperatures are nearly unchecked, and the cold values can be much lower still, as Si₃N₄'s was at 100 K.", "at_300_k_w_per_m_k": 0.804, "along_x_y_and_z_at_300_k_w_per_m_k": [0.813, 0.814, 0.785], "by_temperature_w_per_m_k": {"100 K": 0.42, "150 K": 0.568, "200 K": 0.674, "250 K": 0.75, "300 K": 0.804, "400 K": 0.87, "500 K": 0.907, "600 K": 0.929}}, "dielectric_response": {"method": "Perturbation theory in r²SCAN+rVV10 by our DFT code, on a shifted 2×2×2 mesh, with the ions' part from the harmonic modes at Γ. One soft mode can dominate that part in a cell.", "known_error": "These weren't themselves checked against measurements. In 356 oxide cells both constants were a median 2% above those of a method in VASP, whose static constant erred by about 25% against measured oxides. That one was 1.6 to 1.8 times too high for five of nine films with much La or Zr, and only 0.4 to 0.6 of the four highest measured constants, those of Nb₂O₅, SrTa₂O₆, LaLuO₃ and a bismuth borate.", "electronic_dielectric_constant": 4.33, "static_dielectric_constant": 18.2, "mean_born_charges_e": {"Hf": 4.83, "In": 3.35, "O": -2.17, "Sn": 4.17}}, "notes_on_the_results": {"remarks": ["1 of the 6 melts showed Bragg peaks at first, and ended amorphous only when cooled again, faster."]}, "run_times": ["r²SCAN+rVV10 relaxation, perturbation theory with a field and Allen–Feldman sums in our DFT code (99 atoms): 618 s on 16 vCPUs (AMD EPYC)."]}